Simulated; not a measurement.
{"formula": "Cs8OCl3F3", "space_group": "R-3m", "property": "refractive index and optical absorption", "method": {"name": "r²SCAN+rVV10 by independent particles, moved to HSE06's gap, without excitons, local fields, phonons or spin–orbit coupling", "program": "dft", "known_error": "In our tests on 54 crystals with direct gaps over 1.2 eV, it missed the refractive index measured below the gap by 3% on average, while Abbe numbers were about a quarter too high, and absorption near the edge was often only half the measured."}, "notes": ["The onsets share the error of HSE06's gap. In our tests on 150 semiconductors to which it gave 1 to 4 eV, HSE06 missed the measured gap by 0.3 eV on average, and was up to about 1 eV too narrow in ionic ones.", "The remaining notes are on the crystal's structure and ground state.", "The gap in r²SCAN+rVV10 is typically 20 to 30% too narrow, by our tests."], "values": {"refractive_index_at_long_wavelengths": 1.63, "electronic_permittivity": 2.66, "refractive_index_at_589_nm": 1.67, "refractive_index_at_589_nm_by_polarisation": {"across c": 1.68, "along c": 1.67}, "birefringence_at_long_wavelengths": 0.002, "birefringence_at_589_nm": 0.006, "abbe_number": 16, "onset_of_direct_absorption_at_1_per_μm_eV": 3.08, "onset_above_band_gap_eV": 0.08, "onset_of_direct_absorption_at_10_per_μm_eV": 3.54, "direct_absorption_at_589_nm_per_μm": 0, "efficiency_of_an_ideal_solar_cell_0.5_μm_thick_by_direct_absorption_percent": 3.5}, "structure": {"cell": {"a": 8.695, "c": 23.667}, "sites": [["Cs", "6c", 0, 0, 0.2641], ["Cs", "18h", 0.1592, 0.8408, 0.0663], ["O", "3a", 0, 0, 0], ["Cl", "9d", 0.5, 0, 0.5], ["F", "9e", 0.5, 0, 0]], "relaxed_in": "r²SCAN+rVV10", "starting_structure": "a calculated one from the Alexandria database"}, "ground_state": {"method": "r²SCAN+rVV10", "program": "dft", "energy_above_hull_meV_per_atom": 38, "magnetic_order": "none"}, "notes_on_the_results": {"notes": ["Every transition is moved up by 0.91 eV, which makes the least direct gap 3.05 eV, as in HSE06. The band gap in HSE06 is 3.00 eV, and without phonons nothing is absorbed between the two.", "The transition across r²SCAN+rVV10's least direct gap, at Γ, is weak: its Kane energy 2|p|²/m is 0.61 eV, as a mean over polarisations (0.92 across c and 0.00 along c). That is summed over the 2 transitions within about 0.03 eV of the lowest. No transition at that point up to 3.0 eV higher has a mean Kane energy of 1 eV.", "The polarisations' onsets lie close together: their spread, from where one reaches 1 per μm to where all do, is 0.07 eV.", "Up to 10 eV, the mean ε₂, smoothed by 0.1 eV, has 5 peaks, of which the lowest in energy and the most prominent are 1.9 at 3.6 eV, 0.59 at 5.0 eV, 1.8 at 8.4 eV and 2.0 at 9.1 eV.", "Sunlight (AM1.5G) offers 1.9 mA/cm² above the band gap of 3.00 eV, of which a film 500 nm thick on a mirror, with no reflection at its front, absorbs 1.4. With only the radiative loss of a perfect absorber with that gap, a film's efficiency would be 3.5%."]}, "run_times": {"this_property": ["HSE06 single point with band energies (15 atoms, 25 k-points, bands at 3 k-points): 32 s on 16 vCPUs (Intel Xeon).", "r²SCAN+rVV10 single point with independent-particle optics (15 atoms, 50 k-points, 149 bands, k·p interpolation between the k-points): 66 s on 4 vCPUs (Intel Xeon).", "r²SCAN+rVV10 single point with independent-particle optics (15 atoms, 50 k-points, 1 k-point for the optics, 31 empty bands): 50 s on 4 vCPUs (Intel Xeon).", "Together these used 16 vCPU-minutes."]}}